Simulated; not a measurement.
{"formula": "In2TeO6", "space_group": "P321", "property": "point defect", "of": {"defect": "Sb on Te's site", "site": ["Te", "1a", 0, 0, 0]}, "method": {"name": "HSE06 supercell at one k-point, with the atoms held where r²SCAN left them after a search in PBEsol, and corrected for its size", "program": "VASP 6.6.1, with our DFT code for the band gap and the permittivities, and pydefect 0.10.1 for the correction", "known_error": "Only two deep acceptors' levels were checked, which were 0.06 and 0.13 eV deeper than measured; it binds localised holes less deeply than our study in r²SCAN, by up to 2 eV in the widest gaps."}, "notes": ["Only the nearest neighbours are listed, so longer bonds may be left out.", "The remaining notes are on the crystal's structure and ground state.", "The gap of an oxide of Zn, Cd, In or tetravalent Sn in r²SCAN is often half the real one."], "caution": "Some of these results are doubtful; see the notes after them.", "values": {"host_band_gap_eV": 3.09, "stable_charges": [0, -1], "further_charges_may_be_stable": true, "transition_levels": [{"charges": "0/-1", "above_valence_band_eV": 0.75, "below_conduction_band_eV": 2.34}]}, "structure": {"cell": {"a": 8.923, "c": 4.845}, "sites": [["In", "3e", 0.3698, 0, 0], ["In", "3f", 0.7065, 0, 0.5], ["Te", "1a", 0, 0, 0], ["Te", "2d", "1/3", "2/3", 0.4913], ["O", "6g", 0.0864, 0.2059, 0.2194], ["O", "6g", 0.1285, 0.5887, 0.2677], ["O", "6g", 0.2206, 0.46, 0.7148]], "relaxed_in": "r²SCAN", "starting_structure": "a calculated one from the Materials Project"}, "ground_state": {"method": "r²SCAN", "program": "our DFT code", "energy_above_hull_meV_per_atom": 0, "magnetic_order": "none"}, "notes_on_the_results": {"notes": ["Charges from +1 to −1 were calculated, in a supercell of 81 atoms whose images lie 10.2 Å apart. There, at one mean-value k-point, away from Γ, VASP relaxed ten defect structures with PBEsol, and then, with r²SCAN, the best at each charge that the defect held. A relaxation stops, often at its first step in the second functional, once it is predicted to gain under 4 meV more in the first or 8 meV in the second, and that gain is counted. One that runs out of steps may have up to 50 meV left. The size correction (after Kumagai and Oba) uses a static permittivity of 11.3 to 11.7 by axis. Of two sites it is on the one that is lowest at a charge of −1, by 0.07 eV in PBEsol. Its other charges were started only there, and on another site its levels may differ.", "VASP then ran HSE06 on two of the defect's structures and on the perfect cell, with the atoms held. Those are the states that were stable in r²SCAN or might become so, and the hybrid hasn't tested any other charge. The valence-band top is the perfect cell's highest level, moved by r²SCAN's step from its k-point to the true top, and the gap of 3.1 eV is HSE06's by our DFT code. These values leave out spin–orbit coupling, which hardly changes the ground state's gap.", "As the Fermi level rises through the gap, the defect's charge goes from 0 to −1. (0/−1) lies 0.75 eV above the valence-band top and 2.34 eV below the conduction-band bottom. No positive state was found to be stable in the gap (but no starting structure put a second hole into the first one's distortion).", "Counting from the valence-band top, the study from r²SCAN's energies, in the same gap, has (0/−1) at 1.10 eV. That study's energy at a charge of 0 isn't plain r²SCAN's, whose self-interaction tends to spread a carrier. The trapped hole's energy is taken from its orbital, as calculated in the same structure without that carrier.", "At a charge of −1, it has 6 O at 1.97 Å, where Te had 6 O at 1.92 Å. At a charge of 0, with one unpaired electron and 67% of the atoms' spin on one O, it has 6 O at 1.93 to 2.05 Å, where Te had 6 O at 1.92 Å.", "With self-interaction taken out, the study in r²SCAN traps a hole 1.10 eV from the valence-band top, at a charge of 0. Methods can differ by half an eV or more on such a carrier, even on one structure.", "HSE06 often makes so wide a gap too narrow, by a few tenths of an eV or, in the widest, by over 2 eV, so levels may lie further from one edge or both than is given, and one just inside the true gap may be missed.", "The remaining notes are on the crystal's structure and ground state.", "An estimate puts this formula's other structure higher. It rests on a stored DFT result in our DFT code's r²SCAN+rVV10, shifted by a fit to the scale of our DFT code's r²SCAN. Only the shift depends on a structure that a learned potential relaxed."]}, "run_times": {"this_property": ["Our DFT code, r²SCAN single point (27 atoms, 36 k-points): 20 s on 4 vCPUs (Intel Xeon 6975P-C).", "Our DFT code, HSE06 single point with band energies (27 atoms, 36 k-points, bands at 1 k-point): 66 s on 16 vCPUs (AMD EPYC).", "Our DFT code, r²SCAN single point with band energies (27 atoms, 72 k-points, bands at 4 k-points): 27 s on 4 vCPUs (Intel Xeon 6975P-C).", "Our DFT code, r²SCAN DFPT Γ-point phonons, permittivity and Born charges with their ground state (27 atoms, 45 k-points, further k-points of its own for the field's response): 2.2 min on 16 vCPUs (AMD EPYC).", "pydefect, finite-size charge corrections, 14 runs: 1 to 3 s each on 4 vCPUs, summing to 31 s.", "Its runs, timed or not, include those on the perfect crystal, and the semilocal search for the defect's structures."]}}